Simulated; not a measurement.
{"formula": "Rb2NaAgF6", "space_group": "Fm-3m", "property": "orbital make-up of the electronic states", "method": {"name": "r²SCAN, with Löwdin's projections of the states", "program": "our DFT code", "known_error": "In our tests on 61 crystals, our DFT code and VASP agreed within 0.05 eV on a centre and 1 point on a share nine times in ten, but another choice of orbitals often changes a share by 10 to 60% of itself, and typically moves a centre by 0.1 eV, or by 0.3 for an early metal's d and 0.7 for a metal's p."}, "notes": ["Our DFT code projects the states on free atoms' orbitals, made orthogonal by Löwdin's method, and our own script averages over energy, so counts and shares are approximate.", "A shell's centre is the mean energy of the middle 80% of its filled states, over all its element's atoms, and its marks are the means around their 10% and 90% points. Its count includes its share of the bonds, so a formally empty shell has one too.", "What a shell has below the lowest energy that is counted, as in the 2s bands of N, O and F, is left out, so its count can be short.", "Energies are from the valence-band top, and states are counted down to −12 eV, or −17 for Rb 4p. A shell may have gaps between its marks, so its centre is a mean and needn't be a level. Weight in a distant band can pull a mark far out, and the centre too.", "The shares of the highest filled and the lowest empty state are means over any states that are degenerate with them. Those within 0.3 eV can differ, since a flatter band nearby can outweigh that state.", "The rest of the states lies in shells that aren't named, such as most elements' outer s, or in no orbital, as between the atoms. Most metals' empty p shells aren't projected on, so their neighbours' counts and shares take in part of that weight.", "These states are calculated without spin–orbit coupling, which would split Rb 4p.", "The remaining notes are on the crystal's structure and ground state.", "r²SCAN can choose the wrong magnetic order, or give one to a crystal that really has none."], "caution": "The crystal's structure or ground state is in some doubt; see the notes after the results.", "values": {"filled_shells": {"Rb 4p": {"electrons_per_atom": 6.0, "centre_eV": -7.84, "lower_mark_eV": -8.0, "upper_mark_eV": -7.7}, "Ag 4d": {"electrons_per_atom": 8.9, "centre_eV": -3.61, "lower_mark_eV": -5.4, "upper_mark_eV": -0.7}, "F 2p": {"electrons_per_atom": 5.7, "centre_eV": -2.18, "lower_mark_eV": -4.2, "upper_mark_eV": -1.2}}, "shares_within_0.3_eV_of_the_valence_band_top_percent": {"F 2p": 61, "Ag 4d": 37, "the rest": 2}, "shares_within_0.3_eV_of_the_conduction_band_bottom_percent": {"F 2p": 50, "Ag 4d": 48, "the rest": 3}, "shares_of_the_highest_filled_state_percent": {"F 2p": 62, "Ag 4d": 36, "the rest": 1}, "shares_of_the_lowest_empty_state_percent": {"Ag 4d": 50, "F 2p": 45, "the rest": 5}}, "structure": {"cell": {"a": 8.616}, "sites": [["Rb", "8c", 0.25, 0.25, 0.25], ["Na", "4a", 0, 0, 0], ["Ag", "4b", 0.5, 0.5, 0.5], ["F", "24e", 0.2594, 0, 0]], "relaxed_in": "r²SCAN", "starting_structure": "a calculated one from the Alexandria database"}, "ground_state": {"method": "r²SCAN", "program": "our DFT code", "energy_above_hull_meV_per_atom": 0, "magnetic_order": "antiferromagnetic"}, "notes_on_the_results": {"notes": ["The highest energy at which Rb 4p holds most of the states is −7.62 eV, and the next band begins 1.75 eV above that.", "The remaining notes are on the crystal's structure and ground state.", "Without a U, the gap in r²SCAN of a compound with moments on an open d shell can be several times too narrow."]}, "run_times": {"this_property": ["Our DFT code, r²SCAN single point with density of states (20 atoms, 48 k-points, 567-point k-mesh for the density of states, spin-polarised): 59 s on 16 vCPUs (Intel Xeon)."]}}